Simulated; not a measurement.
{"formula": "SrZn", "space_group": "Cmcm", "property": "plasma frequency and Fermi velocity", "method": {"name": "r²SCAN", "program": "The DFT code and BoltzTraP2 26.3.1", "known_error": "In our tests on 28 metals, its plasma frequencies missed the measured ones by 13% in the median and were mostly too high, most of all in the magnets Fe and FeSn, at 1.7 and 2.6 times the measured."}, "notes": ["BoltzTraP2 interpolated the bands from 1690 irreducible k-points. The sums over the Fermi surface are at 300 K, without spin–orbit coupling. The plasma frequency is Drude's, unscreened. All electrons are taken to have one mean free path λ, which isn't calculated. Correlations that make electrons heavier are left out.", "These are the figures of the magnetic order that is given, and can change much with that order."], "values": {"plasma_frequency_eV": 3.33, "rms_fermi_velocity_1e5_m_per_s": 5.02, "resistivity_times_mean_free_path_1e-16_ohm_m2": 24.1, "lowest_plasma_frequency_eV": 1.91, "highest_plasma_frequency_eV": 5.08, "resistivity_times_mean_free_path_along_best_axis_1e-16_ohm_m2": 11.1, "resistivity_times_mean_free_path_along_worst_axis_1e-16_ohm_m2": 59.8}, "structure": {"cell": {"a": 4.905, "b": 11.244, "c": 4.544}, "sites": [["Sr", "4c", 0, 0.144, 0.25], ["Zn", "4c", 0, 0.4483, 0.25]], "relaxed_in": "r²SCAN", "starting_structure": "a calculated one from the Alexandria database"}, "ground_state": {"method": "r²SCAN", "program": "dft", "energy_above_hull_meV_per_atom": null, "magnetic_order": "antiferromagnetic"}, "notes_on_the_results": {"notes": ["The plasma frequency is 5.08 eV along c, 1.94 along b and 1.91 along a, with a root mean square of 3.33. On their own k-mesh, these sums have 0.53 states per eV and atom at the Fermi level.", "The resistivity times λ is 11.1 × 10⁻¹⁶ Ω m² along c, 57.0 along a and 59.8 along b, with a harmonic mean of 24.1.", "The remaining notes are on the crystal's structure and ground state.", "Each spin is spread over several atoms or lies between them. The spin density's absolute value adds up to 0.46 μB per formula unit, and the moments within atomic spheres, without their signs, to 0.05. The state that counts as parallel spins has a net moment of 0.15 μB per formula unit. DFT often gives a metal weak moments that the real one lacks, so this one's may not be real."]}, "run_times": {"this_property": ["r²SCAN single point with band energies, 2 runs (8 atoms, 800 k-points, spin-polarised): 1.9 min (bands at 87 k-points) and 4.0 min (bands at 248 k-points) on 4 vCPUs (Intel Xeon).", "r²SCAN single point with band energies, 6 runs (8 atoms, 800 k-points, spin-polarised): from 67 s (bands at 845 k-points) to 3.1 min (bands at 320 k-points) on 16 vCPUs (Intel Xeon), summing to 9.3 min.", "BoltzTraP2, band interpolation and Boltzmann transport, 4 runs (8 atoms, 14 bands): from 5 s (594 irreducible k-points) to 13 s (1,690 irreducible k-points) on 4 vCPUs (AMD EPYC), summing to 31 s.", "Together these used 2.9 vCPU-hours."]}}